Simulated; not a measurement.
{"series": "on Si(100)-(2×1), with one H on each dimer atom: M(NMe₂)₄ binds at Si–H and loses NMe₂ as HNMe₂", "what_changes": "the central atom M", "about": "These values are gathered from the members' own records, and the series may have further members that aren't given here. A pair of members is compared in the methods that have both. The methods disagree on it if two put it in opposite orders, each by more than any stated margin, and it's otherwise too close to tell if one is within that margin. Signs are counted likewise. A percentage is null where the mean size is within the margin. Agreement between methods doesn't show that they're right.", "quantities": [{"quantity": "the barrier from the lowest earlier minimum on the surface to the saddle, in eV", "methods_and_checks": [{"for": ["Sn", "V"], "about": "Plane-wave PAW DFT on slabs in the DFT code, with no zero-point terms. A learned potential proposed the structures, r²SCAN+rVV10 converged them, and any other method is a single point on those. This sort of step hasn't been checked against measurements. Where 17 of our saddles' energies from the gas were set against experiments, mostly for small molecules on silicon and metals, r²SCAN+rVV10 was off by 0.38 eV on average (70% of their mean size), and too low in 16. On the same structures the error was 0.30 eV (55%) in rev-vdW-DF2, 0.28 eV (51%) in RPBE. RPBE has no dispersion term, so can put a state that dispersion binds, as it does a large adsorbed molecule, far too high. The methods' agreement is therefore also counted without it. A value “on a cluster” is a hybrid's on the slab, corrected to the named method on a cluster that is cut from it, and so isn't independent of that hybrid's."}, {"for": ["Ti", "Zr"], "about": "Plane-wave PAW DFT on slabs in the DFT code, with no zero-point terms. A learned potential proposed the structures, r²SCAN+rVV10 converged them, and any other method is a single point on those. This sort of step hasn't been checked against measurements. Where 17 of our saddles' energies from the gas were set against experiments, mostly for small molecules on silicon and metals, r²SCAN+rVV10 was off by 0.38 eV on average (70% of their mean size), and too low in 16. On the same structures the error was 0.30 eV (55%) in rev-vdW-DF2, 0.28 eV (51%) in RPBE. RPBE has no dispersion term, so can put a state that dispersion binds, as it does a large adsorbed molecule, far too high. The methods' agreement is therefore also counted without it."}], "members": [{"member": "Sn", "r²SCAN+rVV10": 0.51, "HSE06-D3(BJ)": 0.5, "rev-vdW-DF2": 0.44, "RPBE": 0.34, "ωB97M-V on a cluster": 0.75}, {"member": "Ti", "note": "Only a part of the step has a saddle."}, {"member": "V", "note": "Its own record lists a doubt.", "r²SCAN+rVV10": 0.76, "HSE06-D3(BJ)": 0.79, "rev-vdW-DF2": 0.7, "RPBE": 0.72, "ωB97M-V on a cluster": 1.03}, {"member": "Zr", "r²SCAN+rVV10": 0.48, "HSE06-D3(BJ)": 0.47, "rev-vdW-DF2": 0.46, "RPBE": 0.54, "ωB97M-V": 0.74}], "agreement": {"margin": 0.03, "all methods but RPBE and ωB97M-V on a cluster": {"on_each_member's_sign": {"agree": 3, "disagree": 0}, "on_each_pair's_order": {"agree": 2, "disagree": 0, "too_close_to_tell": 1}}, "all methods": {"on_each_member's_sign": {"agree": 3, "disagree": 0}, "on_each_pair's_order": {"agree": 2, "disagree": 0, "too_close_to_tell": 1}}, "HSE06-D3(BJ) against r²SCAN+rVV10": {"on_each_member's_sign": {"agree": 3, "disagree": 0}, "on_each_pair's_order": {"agree": 2, "disagree": 0, "too_close_to_tell": 1}, "mean_difference": 0.00333, "mean_absolute_difference_as_percent_of_the_mean_size": 2.9, "mean_absolute_difference_in_changes_between_members_as_percent_of_their_mean_size": 14.3}, "rev-vdW-DF2 against r²SCAN+rVV10": {"on_each_member's_sign": {"agree": 3, "disagree": 0}, "on_each_pair's_order": {"agree": 2, "disagree": 0, "too_close_to_tell": 1}, "mean_difference": -0.05, "mean_absolute_difference_as_percent_of_the_mean_size": 8.6, "mean_absolute_difference_in_changes_between_members_as_percent_of_their_mean_size": 17.9}, "RPBE against r²SCAN+rVV10": {"on_each_member's_sign": {"agree": 3, "disagree": 0}, "on_each_pair's_order": {"agree": 2, "disagree": 0, "too_close_to_tell": 1}, "mean_difference": -0.05, "mean_absolute_difference_as_percent_of_the_mean_size": 15.4, "mean_absolute_difference_in_changes_between_members_as_percent_of_their_mean_size": 82.1}, "ωB97M-V on a cluster against r²SCAN+rVV10": {"on_each_member's_sign": {"agree": 2, "disagree": 0}, "on_each_pair's_order": {"agree": 1, "disagree": 0}, "mean_difference": 0.255, "mean_absolute_difference_as_percent_of_the_mean_size": 40.2, "mean_absolute_difference_in_changes_between_members_as_percent_of_their_mean_size": 12.0}}}, {"quantity": "the largest rise on the whole way from the reactants to the products, any desorption included, in eV", "methods_and_checks": [{"for": ["Sn", "V"], "about": "Plane-wave PAW DFT on slabs in the DFT code, with no zero-point terms. A learned potential proposed the structures, r²SCAN+rVV10 converged them, and any other method is a single point on those. This sort of step hasn't been checked against measurements. Where 17 of our saddles' energies from the gas were set against experiments, mostly for small molecules on silicon and metals, r²SCAN+rVV10 was off by 0.38 eV on average (70% of their mean size), and too low in 16. On the same structures the error was 0.30 eV (55%) in rev-vdW-DF2, 0.28 eV (51%) in RPBE. RPBE has no dispersion term, so can put a state that dispersion binds, as it does a large adsorbed molecule, far too high. The methods' agreement is therefore also counted without it. A value “on a cluster” is a hybrid's on the slab, corrected to the named method on a cluster that is cut from it, and so isn't independent of that hybrid's."}, {"for": ["Ti", "Zr"], "about": "Plane-wave PAW DFT on slabs in the DFT code, with no zero-point terms. A learned potential proposed the structures, r²SCAN+rVV10 converged them, and any other method is a single point on those. This sort of step hasn't been checked against measurements. Where 17 of our saddles' energies from the gas were set against experiments, mostly for small molecules on silicon and metals, r²SCAN+rVV10 was off by 0.38 eV on average (70% of their mean size), and too low in 16. On the same structures the error was 0.30 eV (55%) in rev-vdW-DF2, 0.28 eV (51%) in RPBE. RPBE has no dispersion term, so can put a state that dispersion binds, as it does a large adsorbed molecule, far too high. The methods' agreement is therefore also counted without it."}], "members": [{"member": "Sn", "r²SCAN+rVV10": 0.51, "HSE06-D3(BJ)": 0.5, "rev-vdW-DF2": 0.44, "RPBE": 1.01, "ωB97M-V on a cluster": 0.75}, {"member": "Ti", "note": "Its value was withheld."}, {"member": "V", "note": "Its own record lists a doubt.", "r²SCAN+rVV10": 0.76, "HSE06-D3(BJ)": 0.79, "rev-vdW-DF2": 0.7, "RPBE": 1.75, "ωB97M-V on a cluster": 1.03}, {"member": "Zr", "r²SCAN+rVV10": 0.52, "HSE06-D3(BJ)": 0.47, "rev-vdW-DF2": 0.46, "RPBE": 1.05, "ωB97M-V": 0.74}], "agreement": {"margin": 0.03, "all methods but RPBE and ωB97M-V on a cluster": {"on_each_member's_sign": {"agree": 3, "disagree": 0}, "on_each_pair's_order": {"agree": 2, "disagree": 0, "too_close_to_tell": 1}}, "all methods": {"on_each_member's_sign": {"agree": 3, "disagree": 0}, "on_each_pair's_order": {"agree": 2, "disagree": 0, "too_close_to_tell": 1}}, "HSE06-D3(BJ) against r²SCAN+rVV10": {"on_each_member's_sign": {"agree": 3, "disagree": 0}, "on_each_pair's_order": {"agree": 2, "disagree": 0, "too_close_to_tell": 1}, "mean_difference": -0.01, "mean_absolute_difference_as_percent_of_the_mean_size": 5.0, "mean_absolute_difference_in_changes_between_members_as_percent_of_their_mean_size": 32.0}, "rev-vdW-DF2 against r²SCAN+rVV10": {"on_each_member's_sign": {"agree": 3, "disagree": 0}, "on_each_pair's_order": {"agree": 2, "disagree": 0, "too_close_to_tell": 1}, "mean_difference": -0.0633, "mean_absolute_difference_as_percent_of_the_mean_size": 10.6, "mean_absolute_difference_in_changes_between_members_as_percent_of_their_mean_size": 4.0}, "RPBE against r²SCAN+rVV10": {"on_each_member's_sign": {"agree": 3, "disagree": 0}, "on_each_pair's_order": {"agree": 2, "disagree": 0, "too_close_to_tell": 1}, "mean_difference": 0.673, "mean_absolute_difference_as_percent_of_the_mean_size": 112.8, "mean_absolute_difference_in_changes_between_members_as_percent_of_their_mean_size": 196.0}, "ωB97M-V on a cluster against r²SCAN+rVV10": {"on_each_member's_sign": {"agree": 2, "disagree": 0}, "on_each_pair's_order": {"agree": 1, "disagree": 0}, "mean_difference": 0.255, "mean_absolute_difference_as_percent_of_the_mean_size": 40.2, "mean_absolute_difference_in_changes_between_members_as_percent_of_their_mean_size": 12.0}}}, {"quantity": "the saddle's energy from the gas, in eV", "methods_and_checks": [{"for": ["Sn", "V"], "about": "Plane-wave PAW DFT on slabs in the DFT code, with no zero-point terms. A learned potential proposed the structures, r²SCAN+rVV10 converged them, and any other method is a single point on those. This sort of step hasn't been checked against measurements. Where 17 of our saddles' energies from the gas were set against experiments, mostly for small molecules on silicon and metals, r²SCAN+rVV10 was off by 0.38 eV on average (70% of their mean size), and too low in 16. On the same structures the error was 0.30 eV (55%) in rev-vdW-DF2, 0.28 eV (51%) in RPBE. RPBE has no dispersion term, so can put a state that dispersion binds, as it does a large adsorbed molecule, far too high. The methods' agreement is therefore also counted without it. A value “on a cluster” is a hybrid's on the slab, corrected to the named method on a cluster that is cut from it, and so isn't independent of that hybrid's."}, {"for": ["Ti", "Zr"], "about": "Plane-wave PAW DFT on slabs in the DFT code, with no zero-point terms. A learned potential proposed the structures, r²SCAN+rVV10 converged them, and any other method is a single point on those. This sort of step hasn't been checked against measurements. Where 17 of our saddles' energies from the gas were set against experiments, mostly for small molecules on silicon and metals, r²SCAN+rVV10 was off by 0.38 eV on average (70% of their mean size), and too low in 16. On the same structures the error was 0.30 eV (55%) in rev-vdW-DF2, 0.28 eV (51%) in RPBE. RPBE has no dispersion term, so can put a state that dispersion binds, as it does a large adsorbed molecule, far too high. The methods' agreement is therefore also counted without it."}], "members": [{"member": "Sn", "r²SCAN+rVV10": -0.14, "HSE06-D3(BJ)": -0.3, "rev-vdW-DF2": -0.16, "RPBE": 1.01, "ωB97M-V on a cluster": -0.02}, {"member": "Ti", "note": "Only a part of the step has a saddle."}, {"member": "V", "note": "Its own record lists a doubt.", "r²SCAN+rVV10": 0.11, "HSE06-D3(BJ)": -0.02, "rev-vdW-DF2": 0.09, "RPBE": 1.36, "ωB97M-V on a cluster": 0.26}, {"member": "Zr", "r²SCAN+rVV10": -0.19, "HSE06-D3(BJ)": -0.33, "rev-vdW-DF2": -0.17, "RPBE": 1.05, "ωB97M-V": -0.06}], "agreement": {"margin": 0.03, "all methods but RPBE and ωB97M-V on a cluster": {"on_each_member's_sign": {"agree": 2, "disagree": 0, "too_close_to_tell": 1}, "on_each_pair's_order": {"agree": 2, "disagree": 0, "too_close_to_tell": 1}}, "all methods": {"on_each_member's_sign": {"agree": 0, "disagree": 2, "too_close_to_tell": 1}, "on_each_pair's_order": {"agree": 2, "disagree": 1}}, "HSE06-D3(BJ) against r²SCAN+rVV10": {"on_each_member's_sign": {"agree": 2, "disagree": 0, "too_close_to_tell": 1}, "on_each_pair's_order": {"agree": 2, "disagree": 0, "too_close_to_tell": 1}, "mean_difference": -0.143, "mean_absolute_difference_as_percent_of_the_mean_size": 97.7, "mean_absolute_difference_in_changes_between_members_as_percent_of_their_mean_size": 10.0}, "rev-vdW-DF2 against r²SCAN+rVV10": {"on_each_member's_sign": {"agree": 3, "disagree": 0}, "on_each_pair's_order": {"agree": 2, "disagree": 0, "too_close_to_tell": 1}, "mean_difference": -0.00667, "mean_absolute_difference_as_percent_of_the_mean_size": 13.6, "mean_absolute_difference_in_changes_between_members_as_percent_of_their_mean_size": 13.3}, "RPBE against r²SCAN+rVV10": {"on_each_member's_sign": {"agree": 1, "disagree": 2}, "on_each_pair's_order": {"agree": 2, "disagree": 1}, "mean_difference": 1.21, "mean_absolute_difference_as_percent_of_the_mean_size": 827.3, "mean_absolute_difference_in_changes_between_members_as_percent_of_their_mean_size": 33.3}, "ωB97M-V on a cluster against r²SCAN+rVV10": {"on_each_member's_sign": {"agree": 1, "disagree": 0, "too_close_to_tell": 1}, "on_each_pair's_order": {"agree": 1, "disagree": 0}, "mean_difference": 0.135, "mean_absolute_difference_as_percent_of_the_mean_size": 108.0, "mean_absolute_difference_in_changes_between_members_as_percent_of_their_mean_size": 12.0}}}, {"quantity": "the adsorption energy, in eV", "methods_and_checks": [{"for": ["Sn", "V"], "about": "Plane-wave PAW DFT on slabs in the DFT code, with no zero-point terms. A learned potential proposed the structures, r²SCAN+rVV10 converged them, and any other method is a single point on those. This sort of step hasn't been checked against measurements. Where 17 of our saddles' energies from the gas were set against experiments, mostly for small molecules on silicon and metals, r²SCAN+rVV10 was off by 0.38 eV on average (70% of their mean size), and too low in 16. On the same structures the error was 0.30 eV (55%) in rev-vdW-DF2, 0.28 eV (51%) in RPBE. RPBE has no dispersion term, so can put a state that dispersion binds, as it does a large adsorbed molecule, far too high. The methods' agreement is therefore also counted without it. A value “on a cluster” is a hybrid's on the slab, corrected to the named method on a cluster that is cut from it, and so isn't independent of that hybrid's."}, {"for": ["Ti", "Zr"], "about": "Plane-wave PAW DFT on slabs in the DFT code, with no zero-point terms. A learned potential proposed the structures, r²SCAN+rVV10 converged them, and any other method is a single point on those. This sort of step hasn't been checked against measurements. Where 17 of our saddles' energies from the gas were set against experiments, mostly for small molecules on silicon and metals, r²SCAN+rVV10 was off by 0.38 eV on average (70% of their mean size), and too low in 16. On the same structures the error was 0.30 eV (55%) in rev-vdW-DF2, 0.28 eV (51%) in RPBE. RPBE has no dispersion term, so can put a state that dispersion binds, as it does a large adsorbed molecule, far too high. The methods' agreement is therefore also counted without it."}], "members": [{"member": "Sn", "r²SCAN+rVV10": -0.64, "HSE06-D3(BJ)": -0.8, "rev-vdW-DF2": -0.6, "RPBE": 0.67, "ωB97M-V on a cluster": -0.77}, {"member": "Ti", "note": "Its own record lists a doubt.", "r²SCAN+rVV10": -0.63, "HSE06-D3(BJ)": -0.77, "rev-vdW-DF2": -0.61, "RPBE": 0.5, "ωB97M-V": -0.76}, {"member": "V", "note": "Its own record lists a doubt.", "r²SCAN+rVV10": -0.65, "HSE06-D3(BJ)": -0.8, "rev-vdW-DF2": -0.61, "RPBE": 0.65, "ωB97M-V on a cluster": -0.77}, {"member": "Zr", "r²SCAN+rVV10": -0.67, "HSE06-D3(BJ)": -0.81, "rev-vdW-DF2": -0.63, "RPBE": 0.52, "ωB97M-V": -0.8}], "agreement": {"margin": 0.03, "all methods but RPBE and ωB97M-V on a cluster": {"on_each_member's_sign": {"agree": 4, "disagree": 0}, "on_each_pair's_order": {"agree": 0, "disagree": 0, "too_close_to_tell": 6}}, "all methods": {"on_each_member's_sign": {"agree": 0, "disagree": 4}, "on_each_pair's_order": {"agree": 0, "disagree": 0, "too_close_to_tell": 6}}, "HSE06-D3(BJ) against r²SCAN+rVV10": {"on_each_member's_sign": {"agree": 4, "disagree": 0}, "on_each_pair's_order": {"agree": 1, "disagree": 0, "too_close_to_tell": 5}, "mean_difference": -0.148, "mean_absolute_difference_as_percent_of_the_mean_size": 22.8, "mean_absolute_difference_in_changes_between_members_as_percent_of_their_mean_size": null}, "rev-vdW-DF2 against r²SCAN+rVV10": {"on_each_member's_sign": {"agree": 4, "disagree": 0}, "on_each_pair's_order": {"agree": 0, "disagree": 0, "too_close_to_tell": 6}, "mean_difference": 0.035, "mean_absolute_difference_as_percent_of_the_mean_size": 5.4, "mean_absolute_difference_in_changes_between_members_as_percent_of_their_mean_size": null}, "ωB97M-V against r²SCAN+rVV10": {"on_each_member's_sign": {"agree": 2, "disagree": 0}, "on_each_pair's_order": {"agree": 1, "disagree": 0}, "mean_difference": -0.13, "mean_absolute_difference_as_percent_of_the_mean_size": 20.0, "mean_absolute_difference_in_changes_between_members_as_percent_of_their_mean_size": 0.0}, "RPBE against r²SCAN+rVV10": {"on_each_member's_sign": {"agree": 0, "disagree": 4}, "on_each_pair's_order": {"agree": 0, "disagree": 0, "too_close_to_tell": 6}, "mean_difference": 1.23, "mean_absolute_difference_as_percent_of_the_mean_size": 190.3, "mean_absolute_difference_in_changes_between_members_as_percent_of_their_mean_size": null}, "ωB97M-V on a cluster against r²SCAN+rVV10": {"on_each_member's_sign": {"agree": 2, "disagree": 0}, "on_each_pair's_order": {"agree": 0, "disagree": 0, "too_close_to_tell": 1}, "mean_difference": -0.125, "mean_absolute_difference_as_percent_of_the_mean_size": 19.4, "mean_absolute_difference_in_changes_between_members_as_percent_of_their_mean_size": null}}}, {"quantity": "the reaction energy, in eV", "methods_and_checks": [{"for": ["Sn", "V"], "about": "Plane-wave PAW DFT on slabs in the DFT code, with no zero-point terms. A learned potential proposed the structures, r²SCAN+rVV10 converged them, and any other method is a single point on those. This sort of step hasn't been checked against measurements. Where 17 of our saddles' energies from the gas were set against experiments, mostly for small molecules on silicon and metals, r²SCAN+rVV10 was off by 0.38 eV on average (70% of their mean size), and too low in 16. On the same structures the error was 0.30 eV (55%) in rev-vdW-DF2, 0.28 eV (51%) in RPBE. RPBE has no dispersion term, so can put a state that dispersion binds, as it does a large adsorbed molecule, far too high. The methods' agreement is therefore also counted without it. A value “on a cluster” is a hybrid's on the slab, corrected to the named method on a cluster that is cut from it, and so isn't independent of that hybrid's."}, {"for": ["Ti", "Zr"], "about": "Plane-wave PAW DFT on slabs in the DFT code, with no zero-point terms. A learned potential proposed the structures, r²SCAN+rVV10 converged them, and any other method is a single point on those. This sort of step hasn't been checked against measurements. Where 17 of our saddles' energies from the gas were set against experiments, mostly for small molecules on silicon and metals, r²SCAN+rVV10 was off by 0.38 eV on average (70% of their mean size), and too low in 16. On the same structures the error was 0.30 eV (55%) in rev-vdW-DF2, 0.28 eV (51%) in RPBE. RPBE has no dispersion term, so can put a state that dispersion binds, as it does a large adsorbed molecule, far too high. The methods' agreement is therefore also counted without it."}], "members": [{"member": "Sn", "r²SCAN+rVV10": -1.14, "HSE06-D3(BJ)": -1.42, "rev-vdW-DF2": -1.15, "RPBE": -0.28}, {"member": "Ti", "note": "Its own record lists a doubt.", "r²SCAN+rVV10": -0.09, "HSE06-D3(BJ)": -0.38, "rev-vdW-DF2": -0.08, "RPBE": 0.73, "ωB97M-V": -0.19}, {"member": "V", "note": "Its own record lists a doubt.", "r²SCAN+rVV10": -0.16, "HSE06-D3(BJ)": -0.46, "rev-vdW-DF2": -0.18, "RPBE": 0.69, "ωB97M-V on a cluster": -0.3}, {"member": "Zr", "r²SCAN+rVV10": -0.23, "HSE06-D3(BJ)": -0.52, "rev-vdW-DF2": -0.21, "RPBE": 0.58, "ωB97M-V": -0.31}], "agreement": {"margin": 0.03, "all methods but RPBE and ωB97M-V on a cluster": {"on_each_member's_sign": {"agree": 4, "disagree": 0}, "on_each_pair's_order": {"agree": 5, "disagree": 0, "too_close_to_tell": 1}}, "all methods": {"on_each_member's_sign": {"agree": 1, "disagree": 3}, "on_each_pair's_order": {"agree": 5, "disagree": 0, "too_close_to_tell": 1}}, "HSE06-D3(BJ) against r²SCAN+rVV10": {"on_each_member's_sign": {"agree": 4, "disagree": 0}, "on_each_pair's_order": {"agree": 6, "disagree": 0}, "mean_difference": -0.29, "mean_absolute_difference_as_percent_of_the_mean_size": 71.6, "mean_absolute_difference_in_changes_between_members_as_percent_of_their_mean_size": 1.9}, "rev-vdW-DF2 against r²SCAN+rVV10": {"on_each_member's_sign": {"agree": 4, "disagree": 0}, "on_each_pair's_order": {"agree": 5, "disagree": 0, "too_close_to_tell": 1}, "mean_difference": 0.0, "mean_absolute_difference_as_percent_of_the_mean_size": 3.7, "mean_absolute_difference_in_changes_between_members_as_percent_of_their_mean_size": 4.3}, "ωB97M-V against r²SCAN+rVV10": {"on_each_member's_sign": {"agree": 2, "disagree": 0}, "on_each_pair's_order": {"agree": 1, "disagree": 0}, "mean_difference": -0.09, "mean_absolute_difference_as_percent_of_the_mean_size": 56.2, "mean_absolute_difference_in_changes_between_members_as_percent_of_their_mean_size": 14.3}, "RPBE against r²SCAN+rVV10": {"on_each_member's_sign": {"agree": 1, "disagree": 3}, "on_each_pair's_order": {"agree": 6, "disagree": 0}, "mean_difference": 0.835, "mean_absolute_difference_as_percent_of_the_mean_size": 206.2, "mean_absolute_difference_in_changes_between_members_as_percent_of_their_mean_size": 5.6}}}]}